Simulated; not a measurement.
{"formula": "EuRh2Si2", "space_group": "I4/mmm", "property": "magnetic moments under pressure", "method": {"name": "r²SCAN, from cells of slightly less and more volume with the shape and atoms relaxed, at 0 K", "program": "dft", "known_error": "In our tests of r²SCAN on three strongly magnetic metals, the net moment's fall with pressure was within 12% of the measured one in two of them, but three times too small in YFe₂, and in 29 crystals whose d ln m/d ln V was 1 or more, another meta-GGA found no magnetic order in half, and typically differed by a factor of two in the rest."}, "notes": ["The remaining notes are on the crystal's structure and ground state.", "r²SCAN puts Eu's filled 4f levels too high, which narrows the gap of a compound of divalent Eu or closes it, and its volume can be 5% too small. It also binds trivalent Eu too weakly, by about 0.6 eV for each Eu atom beyond its usual error, in our test against measurement.", "r²SCAN can choose the wrong magnetic order in a metal."], "caution": "The crystal's structure or ground state is in some doubt; see the notes after the results.", "values": {"log_moment_slope_with_log_volume": 0.02, "hydrostatic_bulk_modulus_GPa": 119}, "structure": {"cell": {"a": 4.091, "c": 10.196}, "sites": [["Eu", "2a", 0, 0, 0], ["Rh", "4d", 0, 0.5, 0.25], ["Si", "4e", 0, 0, 0.3712]], "relaxed_in": "r²SCAN", "starting_structure": "a calculated one from the Materials Project"}, "ground_state": {"method": "r²SCAN", "program": "dft", "energy_above_hull_meV_per_atom": 0, "magnetic_order": "antiferromagnetic", "kind_of_order_is_decided_in_this_method": false}, "notes_on_the_results": {"notes": ["With 2% less and more volume (steps of 0.02 in ln V), and the shape and atoms relaxed, in the same magnetic order, the pressure changes by +2.55 and −2.22 GPa, which is a bulk modulus of 119 GPa. Each 1% of volume changes a by 0.24% and c by 0.51%.", "The integral of the spin density's size, which is 1.41 μB per atom, changes by −0.02% when squeezed and by +0.04% when stretched, so d ln m/d ln V is 0.02.", "The remaining notes are on the crystal's structure and ground state.", "The magnetic order is undecided, since the lowest states are too close to rank with confidence."]}, "run_times": {"this_property": ["r²SCAN relaxation in a fixed cell, 8 runs (10 atoms, 560 k-points, spin-polarised): from 18 s (1 step) to 41 s (3 steps) on 16 vCPUs (AMD EPYC), summing to 4.0 min."]}}